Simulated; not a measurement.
{"material": "amorphous SiO₂/largely crystalline HfO₂ with an oxide layer of 50% Ce and 50% Ga", "family": "dipole layers between amorphous silica and largely crystalline hafnia", "design": {"dopant": "Ce", "codopant": "Ga", "share": 50}, "added_cations_1e14_per_cm2": {"Ce": 3.63, "Ga": 3.63}, "method": "Learned potentials made this structure. NEP89 quenched the two films, and PET-MAD relaxed them, and then, with every mass set to 25 u, melted the middle of the stack at 5000 K, held it at 3200 K for 4.5 ps, cooled it to 1400 K in 9 ps and then to 100 K, and relaxed it. r²SCAN at 500 eV (PAW, Γ point, dipole correction) then relaxed it for up to 12 steps, towards 0.12 eV/Å. Atoms tagged 0 stayed where the potentials put them, and those tagged 2 moved as one body. The undoped stacks' and crystalline oxides' values were calculated beforehand in the DFT code, with the same PAW files. A threshold shift is the vacuum step of a blank, which is the same stack with a layer of HfO₂, less this stack's.", "check_against_measurements": "This method missed its check: for six elements, differences between mean shifts were 0.32 V off, where 0.25 was allowed and predicting no change gives 0.44. That supports a large change's direction, and not its size. The other quantities are unchecked. No measured shift was compared for Ce. No measured shift was compared for Ga.", "limits": "There is no silicon channel, gate metal or fixed charge, and the layer was put at the interface by hand. The potentials have no explicit long-range electrostatics. PET-MAD's energies favour large dipoles more than r²SCAN's do, so it probably exaggerates differences between layers. The slab's free faces can set its gap. The melt's height is fixed by an assumed volume for each oxide, which the added thickness mostly repeats.", "note": "This is one small glass. Its step scatters from glass to glass by 0.6 to 1.2 V, depending on the layer, so only the mean of many is a prediction. A state's shares are as the DFT code divides it among the atoms, and another division would give other shares.", "zero_of_the_shifts": "The blank only adds HfO₂ to HfO₂, which should shift nothing, yet its vacuum step lies 0.26 ± 0.05 V from that of the stack with no layer, for an unknown cause. So the zero of these shifts is unsure by about that much, and those from the blank were mostly more negative than the measured ones. This layer's mean shift is negative from the blank and positive from the stack with no layer, so the calculation doesn't show which way it moves a threshold.", "threshold_shift_of_all_cells_V": {"mean": -0.253, "standard_error": 0.059, "cells": 126, "mean_from_the_stack_with_no_layer": 0.024}, "r2SCAN": {"vacuum_step_hafnia_less_silica_eV": -1.853, "slab_gap_eV": 1.899, "highest_filled_state_shares": {"O": 0.94, "Si": 0.01, "Hf": 0.02, "Ga": 0.01, "Ce": 0.02}, "lowest_empty_state_shares": {"O": 0.03, "Si": 0.0, "Hf": 0.0, "Ga": 0.0, "Ce": 0.97}, "threshold_shift_V": 0.023, "largest_force_left_eV_per_angstrom": 0.092, "dopants": {"Ce": {"effective_coordination_number": 4.24, "oxygen_bond_angstrom": 2.181, "share_of_its_oxygens_on_Si": 0.62, "share_of_its_oxygens_on_Hf": 0.25}, "Ga": {"effective_coordination_number": 4.41, "oxygen_bond_angstrom": 1.895, "share_of_its_oxygens_on_Si": 0.21, "share_of_its_oxygens_on_Hf": 0.57}}, "Si_O_Si_bridges": 40, "oxygens_on_one_Si": 16, "O_O_bonds": 0}, "structure_from_the_learned_potentials": {"cell_angstrom": [10.5, 10.5, 29.0], "elements": "O O Si O O Si O O O O Si Si O Si O O Si Si Si O Si O O O Si Si O O O O Si Si O O O O Si O O O O O Si O Si Si O Si O O O O Si O O O O O O O O Si O Si Si Si O O Si O O O O O Hf O O O O O O Hf Hf Hf Hf O Hf Hf O O O O O O O Hf O Hf O O O O O O Hf O Hf Hf O O Hf O Hf O O O O O Hf Hf Hf O O Hf O O O Hf O O O Hf Hf O O Hf O O O O Hf Hf O O O O O Ga O O Ce O O Ga Ce Ga O O O O Ce O O Ga O Ce", "tags": "1001110011011110011100101001010001101000000101000011000101100111111101012112212121111221111122222121122112221122212211111111222211122122121122221111111111111111111111", "positions_angstrom": [[8.309, 3.204, 12.202], [4.109, 6.675, 7.371], [1.584, 4.051, 7.895], [8.066, 1.16, 10.604], [6.541, 3.129, 10.075], [1.563, 4.361, 11.143], [2.352, 7.379, 5.618], [8.678, 5.124, 7.512], [4.896, 7.995, 12.616], [8.993, 3.458, 9.627], [1.629, 8.667, 6.339], [3.376, 7.95, 16.297], [3.677, 9.888, 14.045], [1.985, 9.142, 9.399], [7.741, 10.269, 16.468], [1.655, 8.47, 7.965], [7.398, 9.168, 8.428], [6.37, 8.554, 12.987], [7.947, 10.216, 11.271], [2.504, 3.213, 11.806], [3.836, 0.393, 6.196], [2.869, 3.189, 7.427], [10.334, 6.994, 12.279], [0.127, 3.354, 7.73], [1.346, 7.275, 11.808], [7.943, 5.652, 6.148], [7.91, 9.407, 5.328], [2.242, 7.961, 12.971], [6.96, 10.434, 7.507], [3.594, 9.427, 9.714], [5.672, 6.67, 7.791], [6.789, 10.482, 5.887], [5.194, 10.15, 5.646], [1.723, 0.289, 9.283], [9.142, 9.997, 12.323], [5.534, 3.272, 6.553], [3.669, 8.304, 13.628], [0.074, 8.82, 5.851], [6.182, 8.06, 8.487], [6.534, 6.389, 6.46], [7.602, 4.289, 5.275], [2.514, 9.981, 5.944], [3.943, 3.288, 6.197], [6.553, 9.981, 12.143], [9.007, 8.393, 6.053], [7.465, 1.392, 16.231], [3.984, 0.674, 7.802], [2.973, 6.073, 6.365], [8.116, 2.613, 7.178], [3.692, 1.853, 5.442], [1.271, 8.288, 10.537], [1.635, 4.213, 9.524], [9.042, 3.619, 8.026], [3.614, 4.779, 5.543], [7.008, 1.477, 5.242], [4.504, 4.329, 10.763], [8.846, 6.849, 5.501], [0.159, 4.159, 11.947], [4.904, 2.331, 12.557], [8.65, 8.45, 7.652], [5.913, 5.393, 8.759], [3.378, 0.521, 9.284], [1.93, 8.374, 15.741], [7.987, 2.745, 10.686], [4.009, 2.876, 11.324], [5.984, 4.656, 10.191], [2.062, 5.882, 11.417], [3.941, 1.684, 10.215], [7.038, 2.917, 6.012], [7.879, 9.296, 9.949], [1.665, 5.462, 7.116], [6.471, 9.022, 14.55], [0.402, 6.052, 23.751], [3.849, 4.276, 18.143], [2.457, 4.27, 19.629], [8.042, 7.794, 21.743], [5.322, 0.798, 21.938], [1.49, 9.743, 19.614], [8.086, 2.542, 23.697], [3.974, 9.324, 19.957], [0.397, 2.552, 23.756], [5.182, 9.77, 18.43], [2.43, 7.821, 19.616], [10.43, 6.014, 18.482], [5.107, 5.954, 18.42], [0.395, 9.555, 23.758], [6.794, 4.293, 23.324], [7.732, 7.842, 19.637], [6.69, 9.547, 19.883], [3.906, 2.579, 20.076], [3.406, 7.109, 17.704], [6.318, 4.366, 18.035], [8.042, 4.291, 21.739], [8.086, 9.538, 23.703], [5.321, 4.298, 21.934], [1.544, 7.804, 23.329], [0.072, 0.8, 21.94], [2.433, 1.041, 19.592], [2.792, 7.809, 21.742], [6.622, 2.638, 19.858], [9.223, 9.301, 20.118], [8.042, 0.79, 21.744], [5.321, 7.801, 21.936], [9.122, 2.777, 19.998], [5.222, 2.623, 18.316], [0.07, 7.803, 21.942], [4.206, 2.549, 22.224], [6.793, 7.794, 23.327], [8.742, 7.823, 17.892], [10.403, 6.169, 16.41], [1.542, 0.803, 23.332], [8.091, 6.038, 23.698], [9.457, 2.547, 22.226], [3.474, 1.767, 15.212], [5.645, 2.546, 23.751], [2.838, 9.554, 23.702], [0.051, 1.59, 14.108], [7.394, 6.198, 15.849], [7.713, 4.363, 19.593], [7.457, 8.123, 16.183], [10.22, 2.625, 18.237], [1.423, 6.076, 19.934], [9.524, 0.735, 18.679], [7.833, 0.83, 19.708], [2.793, 4.301, 21.738], [2.843, 6.053, 23.693], [2.84, 2.556, 23.7], [9.459, 6.047, 22.225], [5.951, 2.06, 16.268], [0.808, 7.863, 18.244], [3.937, 6.139, 20.054], [9.455, 9.55, 22.229], [6.791, 0.793, 23.329], [6.062, 7.885, 17.889], [5.649, 6.047, 23.748], [4.21, 6.05, 22.22], [6.587, 6.118, 19.826], [0.071, 4.298, 21.94], [9.13, 6.062, 20.07], [0.986, 4.309, 18.179], [1.547, 4.3, 23.327], [4.205, 9.55, 22.227], [5.644, 9.546, 23.755], [2.792, 0.807, 21.745], [8.973, 4.541, 17.9], [9.207, 8.27, 15.096], [0.145, 9.884, 16.627], [0.193, 7.99, 16.222], [7.018, 5.452, 11.125], [1.382, 1.514, 17.699], [8.64, 5.759, 12.459], [8.7, 2.273, 16.797], [6.404, 0.852, 18.28], [8.858, 5.136, 16.023], [5.221, 1.059, 14.155], [9.879, 3.063, 13.283], [9.212, 4.454, 14.364], [7.569, 1.331, 14.544], [3.864, 0.935, 18.131], [1.283, 2.595, 19.968], [2.245, 0.423, 16.026], [4.064, 7.353, 14.96], [4.062, 9.366, 16.727], [10.375, 9.584, 18.575], [7.551, 7.533, 12.709], [9.276, 10.383, 14.416]]}, "structure_after_r2SCAN": {"cell_angstrom": [10.5, 10.5, 29.0], "elements": "O O Si O O Si O O O O Si Si O Si O O Si Si Si O Si O O O Si Si O O O O Si Si O O O O Si O O O O O Si O Si Si O Si O O O O Si O O O O O O O O Si O Si Si Si O O Si O O O O O Hf O O O O O O Hf Hf Hf Hf O Hf Hf O O O O O O O Hf O Hf O O O O O O Hf O Hf Hf O O Hf O Hf O O O O O Hf Hf Hf O O Hf O O O Hf O O O Hf Hf O O Hf O O O O Hf Hf O O O O O Ga O O Ce O O Ga Ce Ga O O O O Ce O O Ga O Ce", "tags": "1001110011011110011100101001010001101000000101000011000101100111111101012112212121111221111122222121122112221122212211111111222211122122121122221111111111111111111111", "positions_angstrom": [[8.218, 3.297, 12.198], [4.109, 6.675, 7.371], [1.584, 4.051, 7.895], [8.011, 1.283, 10.439], [6.438, 3.244, 10.179], [1.386, 4.601, 11.103], [2.352, 7.379, 5.618], [8.678, 5.124, 7.512], [4.631, 8.269, 12.582], [8.916, 3.587, 9.631], [1.629, 8.667, 6.339], [2.924, 8.848, 16.17], [3.319, 10.311, 13.681], [1.835, 9.295, 9.336], [7.101, 10.989, 16.367], [1.655, 8.47, 7.965], [7.398, 9.168, 8.428], [6.095, 8.891, 12.877], [7.85, 10.374, 11.167], [2.299, 3.47, 11.837], [3.836, 0.393, 6.196], [2.869, 3.189, 7.427], [10.081, 7.293, 12.198], [0.127, 3.354, 7.73], [1.092, 7.532, 11.709], [7.943, 5.652, 6.148], [7.91, 9.407, 5.328], [1.977, 8.162, 12.9], [6.96, 10.434, 7.507], [3.4, 9.601, 9.803], [5.672, 6.67, 7.791], [6.789, 10.482, 5.887], [5.194, 10.15, 5.646], [1.591, 0.414, 9.05], [8.932, 10.307, 12.364], [5.534, 3.272, 6.553], [3.361, 8.697, 13.488], [0.074, 8.82, 5.851], [6.182, 8.06, 8.487], [6.534, 6.389, 6.46], [7.602, 4.289, 5.275], [2.514, 9.981, 5.944], [3.943, 3.288, 6.197], [6.384, 10.169, 11.885], [9.007, 8.393, 6.053], [6.931, 2.145, 16.136], [3.984, 0.674, 7.802], [2.973, 6.073, 6.365], [8.116, 2.613, 7.178], [3.692, 1.853, 5.442], [0.992, 8.578, 10.478], [1.559, 4.296, 9.518], [9.042, 3.619, 8.026], [3.614, 4.779, 5.543], [7.008, 1.477, 5.242], [4.303, 4.444, 10.67], [8.846, 6.849, 5.501], [-0.012, 4.492, 11.948], [4.656, 2.488, 12.497], [8.65, 8.45, 7.652], [5.913, 5.393, 8.759], [3.231, 0.649, 9.223], [1.455, 9.23, 15.629], [7.918, 2.854, 10.678], [3.755, 3.036, 11.278], [5.819, 4.736, 10.213], [1.816, 6.159, 11.259], [3.651, 1.869, 10.153], [7.038, 2.917, 6.012], [7.925, 9.339, 9.934], [1.665, 5.462, 7.116], [6.108, 9.583, 14.375], [-0.218, 6.863, 23.647], [3.264, 5.095, 18.033], [1.876, 5.061, 19.524], [7.422, 8.604, 21.638], [4.702, 1.609, 21.833], [0.879, 10.538, 19.475], [7.467, 3.352, 23.593], [3.368, 10.162, 19.848], [-0.223, 3.363, 23.652], [4.604, 10.561, 18.308], [1.845, 8.634, 19.51], [9.852, 6.798, 18.392], [4.522, 6.755, 18.332], [-0.225, 10.366, 23.653], [6.174, 5.104, 23.22], [7.13, 8.62, 19.549], [6.084, 10.324, 19.774], [3.311, 3.393, 19.963], [2.902, 8.109, 17.649], [5.738, 5.166, 17.938], [7.422, 5.101, 21.635], [7.467, 10.349, 23.598], [4.702, 5.109, 21.83], [0.924, 8.614, 23.224], [-0.548, 1.611, 21.836], [1.865, 1.814, 19.477], [2.172, 8.62, 21.637], [6.031, 3.425, 19.749], [8.61, 10.103, 20.012], [7.422, 1.6, 21.64], [4.702, 8.612, 21.832], [8.524, 3.555, 19.912], [4.652, 3.411, 18.206], [-0.55, 8.613, 21.837], [3.586, 3.359, 22.119], [6.173, 8.604, 23.223], [8.205, 8.568, 17.827], [9.914, 6.886, 16.3], [0.922, 1.614, 23.227], [7.472, 6.848, 23.593], [8.838, 3.358, 22.122], [2.928, 2.329, 15.014], [5.026, 3.357, 23.647], [2.218, 10.365, 23.598], [-0.192, 2.101, 14.287], [6.959, 6.843, 15.768], [7.12, 5.151, 19.49], [6.947, 8.741, 16.13], [9.659, 3.406, 18.182], [0.837, 6.883, 19.819], [8.935, 1.513, 18.57], [7.246, 1.606, 19.61], [2.173, 5.112, 21.634], [2.223, 6.864, 23.588], [2.22, 3.367, 23.596], [8.84, 6.858, 22.121], [5.424, 2.812, 16.176], [0.248, 8.642, 18.102], [3.34, 6.946, 19.945], [8.836, 10.36, 22.124], [6.171, 1.604, 23.224], [5.536, 8.639, 17.781], [5.029, 6.857, 23.644], [3.59, 6.86, 22.116], [5.984, 6.901, 19.742], [-0.548, 5.108, 21.836], [8.533, 6.854, 19.968], [0.418, 5.089, 18.091], [0.927, 5.111, 23.222], [3.585, 10.361, 22.123], [5.024, 10.357, 23.651], [2.173, 1.618, 21.641], [8.424, 5.293, 17.815], [8.712, 8.977, 15.082], [-0.456, 10.631, 16.518], [-0.253, 8.71, 16.131], [6.693, 5.645, 11.205], [0.804, 2.298, 17.59], [8.383, 6.091, 12.348], [8.159, 3.035, 16.686], [5.831, 1.633, 18.193], [8.424, 5.776, 15.902], [4.712, 1.398, 14.256], [9.691, 3.526, 13.325], [8.899, 4.946, 14.32], [7.074, 2.005, 14.458], [3.309, 1.712, 18.044], [0.696, 3.365, 19.862], [1.461, 1.269, 15.826], [3.626, 7.994, 14.991], [3.697, 10.261, 16.428], [9.758, 10.352, 18.461], [7.259, 7.809, 12.791], [8.667, 11.01, 14.354]]}, "run_times": ["melt and quench of 2 cells with the learned potential PET-MAD, 64 runs (166 atoms): 2,570 to 5,156 s each on 4 vCPUs (AMD EPYC, Intel Xeon).", "r²SCAN relaxation, 128 runs (166 atoms): 388 to 4,850 s each on 16 vCPUs (AMD EPYC, Intel Xeon).", "HSE06 single point, 4 runs (166 atoms): 879 to 1,239 s each on 16 vCPUs (AMD EPYC, Intel Xeon)."]}